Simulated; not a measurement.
{"series": "Ions by the loss of Cl from ZrCl(OMe)ₙ, in the gas", "what_changes": "the number of OMe ligands, n", "about": "These values are gathered from the members' own records, and the series may have further members that aren't given here. A pair of members is compared in the methods that have both. The methods disagree on it if two put it in opposite orders, each by more than any stated margin, and it's otherwise too close to tell if one is within that margin. Signs are counted likewise. A percentage is null where the mean size is within the margin. Agreement between methods doesn't show that they're right.", "quantities": [{"quantity": "the threshold at 0 K of dissociative attachment, with the electron on what is lost, in eV", "methods_and_checks": ["A threshold is the least energy that an electron has to bring for the parts at rest, with no barrier or resonance calculated, and a negative one means that the step gives out energy. Single points in PySCF, in a triple-zeta basis with diffuse functions (quadruple zeta for CCSD(T)), on ωB97X-D3(BJ) structures, with a shared spin–orbit shift and, unless the value is vertical, zero-point energy. A member may never have been made. Each ion has the lowest form that any start reached. Other isomers weren't searched for, and may lie lower. Thresholds of attachment aren't checked against measurements."], "members": [{"member": "e⁻ + ZrCl → Zr + Cl⁻", "note": "The doublet of ZrCl lies too close to its quartet to be sure of its spin. One determinant may give only part of the spin–orbit lowering of the free Zr, so thresholds that produce it may be too high.", "ωB97M-V": 1.05, "PBE0-D3(BJ)": 1.49, "r²SCAN-D4": 1.52, "B2GP-PLYP-D3(BJ)": 1.11, "CCSD(T)": 0.96}, {"member": "e⁻ + ZrCl(OMe) → Zr(OMe) + Cl⁻", "note": "The singlet of ZrCl(OMe) lies too close to its triplet to be sure of its spin. In the reference determinant of B2GP-PLYP-D3(BJ), Zr(OMe) is a mixture of spins (⟨S²⟩ is 0.95, against 0.75 for a pure doublet), which makes B2GP-PLYP-D3(BJ) less sure.", "ωB97M-V": 1.49, "PBE0-D3(BJ)": 1.8, "r²SCAN-D4": 1.81, "B2GP-PLYP-D3(BJ)": 1.68, "CCSD(T)": 1.46}, {"member": "e⁻ + ZrCl(OMe)2 → Zr(OMe)2 + Cl⁻", "note": "The methods disagree on the spin of Zr(OMe)2: the triplet is lower in PBE0-D3(BJ) and r²SCAN-D4, by up to 0.05 eV. The relaxed Zr(OMe)2 is taken as the singlet in every method. In ωB97M-V, Zr(OMe)2 is a mixture of spins (⟨S²⟩ is 0.52, against 0.00 for a pure singlet), and no energy is corrected for that.", "ωB97M-V": 1.85, "PBE0-D3(BJ)": 1.94, "r²SCAN-D4": 1.96, "B2GP-PLYP-D3(BJ)": 2.01, "CCSD(T)": 1.9}, {"member": "e⁻ + ZrCl(OMe)3 → Zr(OMe)3 + Cl⁻", "ωB97M-V": 1.61, "PBE0-D3(BJ)": 1.61, "r²SCAN-D4": 1.6, "B2GP-PLYP-D3(BJ)": 1.71}], "agreement": {"margin": 0.05, "all methods": {"on_each_member's_sign": {"agree": 4, "disagree": 0}, "on_each_pair's_order": {"agree": 5, "disagree": 1}}, "PBE0-D3(BJ) against ωB97M-V": {"on_each_member's_sign": {"agree": 4, "disagree": 0}, "on_each_pair's_order": {"agree": 5, "disagree": 1}, "mean_difference": 0.21, "mean_absolute_difference_as_percent_of_the_mean_size": 14.0, "mean_absolute_difference_in_changes_between_members_as_percent_of_their_mean_size": 61.1}, "r²SCAN-D4 against ωB97M-V": {"on_each_member's_sign": {"agree": 4, "disagree": 0}, "on_each_pair's_order": {"agree": 5, "disagree": 1}, "mean_difference": 0.222, "mean_absolute_difference_as_percent_of_the_mean_size": 15.2, "mean_absolute_difference_in_changes_between_members_as_percent_of_their_mean_size": 65.5}, "B2GP-PLYP-D3(BJ) against ωB97M-V": {"on_each_member's_sign": {"agree": 4, "disagree": 0}, "on_each_pair's_order": {"agree": 5, "disagree": 0, "too_close_to_tell": 1}, "mean_difference": 0.127, "mean_absolute_difference_as_percent_of_the_mean_size": 8.5, "mean_absolute_difference_in_changes_between_members_as_percent_of_their_mean_size": 17.9}, "CCSD(T) against ωB97M-V": {"on_each_member's_sign": {"agree": 3, "disagree": 0}, "on_each_pair's_order": {"agree": 3, "disagree": 0}, "mean_difference": -0.0233, "mean_absolute_difference_as_percent_of_the_mean_size": 3.9, "mean_absolute_difference_in_changes_between_members_as_percent_of_their_mean_size": 17.5}}}, {"quantity": "the threshold at 0 K of dissociative ionisation, in eV", "methods_and_checks": ["A threshold is the least energy that an electron has to bring for the parts at rest, with no barrier or resonance calculated, and a negative one means that the step gives out energy. Single points in PySCF, in a triple-zeta basis with diffuse functions (quadruple zeta for CCSD(T)), on ωB97X-D3(BJ) structures, with a shared spin–orbit shift and, unless the value is vertical, zero-point energy. A member may never have been made. Each ion has the lowest form that any start reached. Other isomers weren't searched for, and may lie lower. The check that follows covers only the members that are marked as within it. On 16 measured thresholds of dissociative ionisation (of halomethanes, three hydrides and three carbonyls), ωB97M-V is off by a mean of 0.25 eV (2.1%), which passes the limit of 3% that was set beforehand, as do its trends."], "members": [{"member": "e⁻ + ZrCl → Zr⁺ + Cl + 2 e⁻", "note": "The doublet of ZrCl lies too close to its quartet to be sure of its spin. One determinant may give only part of the spin–orbit lowering of the free Zr⁺, so thresholds that produce it may be too high.", "ωB97M-V": 11.2, "PBE0-D3(BJ)": 11.33, "r²SCAN-D4": 11.45, "B2GP-PLYP-D3(BJ)": 11.14, "CCSD(T)": 11.11}, {"member": "e⁻ + ZrCl(OMe) → Zr(OMe)⁺ + Cl + 2 e⁻", "note": "The singlet of ZrCl(OMe) lies too close to its triplet to be sure of its spin.", "ωB97M-V": 11.09, "PBE0-D3(BJ)": 11.09, "r²SCAN-D4": 11.14, "B2GP-PLYP-D3(BJ)": 11.08, "CCSD(T)": 11.12}, {"member": "e⁻ + ZrCl(OMe)2 → Zr(OMe)2⁺ + Cl + 2 e⁻", "ωB97M-V": 11.22, "PBE0-D3(BJ)": 11.15, "r²SCAN-D4": 11.18, "B2GP-PLYP-D3(BJ)": 11.18, "CCSD(T)": 11.23}, {"member": "e⁻ + ZrCl(OMe)3 → Zr(OMe)3⁺ + Cl + 2 e⁻", "ωB97M-V": 11.07, "PBE0-D3(BJ)": 11.0, "r²SCAN-D4": 11.03, "B2GP-PLYP-D3(BJ)": 11.04}], "agreement": {"margin": 0.05, "all methods": {"on_each_member's_sign": {"agree": 4, "disagree": 0}, "on_each_pair's_order": {"agree": 2, "disagree": 1, "too_close_to_tell": 3}}, "PBE0-D3(BJ) against ωB97M-V": {"on_each_member's_sign": {"agree": 4, "disagree": 0}, "on_each_pair's_order": {"agree": 4, "disagree": 0, "too_close_to_tell": 2}, "mean_difference": -0.0025, "mean_absolute_difference_as_percent_of_the_mean_size": 0.6, "mean_absolute_difference_in_changes_between_members_as_percent_of_their_mean_size": 119.6}, "r²SCAN-D4 against ωB97M-V": {"on_each_member's_sign": {"agree": 4, "disagree": 0}, "on_each_pair's_order": {"agree": 3, "disagree": 0, "too_close_to_tell": 3}, "mean_difference": 0.055, "mean_absolute_difference_as_percent_of_the_mean_size": 0.9, "mean_absolute_difference_in_changes_between_members_as_percent_of_their_mean_size": 171.4}, "B2GP-PLYP-D3(BJ) against ωB97M-V": {"on_each_member's_sign": {"agree": 4, "disagree": 0}, "on_each_pair's_order": {"agree": 4, "disagree": 0, "too_close_to_tell": 2}, "mean_difference": -0.035, "mean_absolute_difference_as_percent_of_the_mean_size": 0.3, "mean_absolute_difference_in_changes_between_members_as_percent_of_their_mean_size": 28.6}, "CCSD(T) against ωB97M-V": {"on_each_member's_sign": {"agree": 3, "disagree": 0}, "on_each_pair's_order": {"agree": 1, "disagree": 0, "too_close_to_tell": 2}, "mean_difference": -0.0167, "mean_absolute_difference_as_percent_of_the_mean_size": 0.4, "mean_absolute_difference_in_changes_between_members_as_percent_of_their_mean_size": 92.3}}}, {"quantity": "the threshold at 0 K of dissociative attachment, with the electron on what remains, in eV", "methods_and_checks": ["A threshold is the least energy that an electron has to bring for the parts at rest, with no barrier or resonance calculated, and a negative one means that the step gives out energy. Single points in PySCF, in a triple-zeta basis with diffuse functions (quadruple zeta for CCSD(T)), on ωB97X-D3(BJ) structures, with a shared spin–orbit shift and, unless the value is vertical, zero-point energy. A member may never have been made. Each ion has the lowest form that any start reached. Other isomers weren't searched for, and may lie lower. Thresholds of attachment aren't checked against measurements."], "members": [{"member": "e⁻ + ZrCl → Zr⁻ + Cl", "note": "The doublet of ZrCl lies too close to its quartet to be sure of its spin. One determinant may give only part of the spin–orbit lowering of the free Zr⁻, so thresholds that produce it may be too high.", "ωB97M-V": 4.35, "PBE0-D3(BJ)": 4.4, "r²SCAN-D4": 4.42, "B2GP-PLYP-D3(BJ)": 4.43, "CCSD(T)": 4.17}, {"member": "e⁻ + ZrCl(OMe) → Zr(OMe)⁻ + Cl", "note": "The singlet of ZrCl(OMe) lies too close to its triplet to be sure of its spin. In the reference determinant of B2GP-PLYP-D3(BJ), Zr(OMe)⁻ is a mixture of spins (⟨S²⟩ is 2.29, against 2.00 for a pure triplet), which makes B2GP-PLYP-D3(BJ) less sure.", "ωB97M-V": 4.75, "PBE0-D3(BJ)": 4.79, "r²SCAN-D4": 4.87, "B2GP-PLYP-D3(BJ)": 4.96, "CCSD(T)": 4.66}, {"member": "e⁻ + ZrCl(OMe)2 → Zr(OMe)2⁻ + Cl", "ωB97M-V": 4.81, "PBE0-D3(BJ)": 4.89, "r²SCAN-D4": 4.99, "B2GP-PLYP-D3(BJ)": 4.88, "CCSD(T)": 4.73}, {"member": "e⁻ + ZrCl(OMe)3 → Zr(OMe)3⁻ + Cl", "ωB97M-V": 4.94, "PBE0-D3(BJ)": 4.92, "r²SCAN-D4": 5.0, "B2GP-PLYP-D3(BJ)": 4.92}], "agreement": {"margin": 0.05, "all methods": {"on_each_member's_sign": {"agree": 4, "disagree": 0}, "on_each_pair's_order": {"agree": 3, "disagree": 1, "too_close_to_tell": 2}}, "PBE0-D3(BJ) against ωB97M-V": {"on_each_member's_sign": {"agree": 4, "disagree": 0}, "on_each_pair's_order": {"agree": 5, "disagree": 0, "too_close_to_tell": 1}, "mean_difference": 0.0375, "mean_absolute_difference_as_percent_of_the_mean_size": 1.0, "mean_absolute_difference_in_changes_between_members_as_percent_of_their_mean_size": 16.9}, "r²SCAN-D4 against ωB97M-V": {"on_each_member's_sign": {"agree": 4, "disagree": 0}, "on_each_pair's_order": {"agree": 5, "disagree": 0, "too_close_to_tell": 1}, "mean_difference": 0.108, "mean_absolute_difference_as_percent_of_the_mean_size": 2.3, "mean_absolute_difference_in_changes_between_members_as_percent_of_their_mean_size": 22.4}, "B2GP-PLYP-D3(BJ) against ωB97M-V": {"on_each_member's_sign": {"agree": 4, "disagree": 0}, "on_each_pair's_order": {"agree": 3, "disagree": 1, "too_close_to_tell": 2}, "mean_difference": 0.085, "mean_absolute_difference_as_percent_of_the_mean_size": 2.0, "mean_absolute_difference_in_changes_between_members_as_percent_of_their_mean_size": 38.3}, "CCSD(T) against ωB97M-V": {"on_each_member's_sign": {"agree": 3, "disagree": 0}, "on_each_pair's_order": {"agree": 3, "disagree": 0}, "mean_difference": -0.117, "mean_absolute_difference_as_percent_of_the_mean_size": 2.5, "mean_absolute_difference_in_changes_between_members_as_percent_of_their_mean_size": 21.7}}}]}